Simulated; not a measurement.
{"formula": "K3PaSn2O6", "space_group": "P-3m1", "property": "Mössbauer parameters", "of": {"nucleus": "119Sn"}, "method": {"name": "r²SCAN", "program": "dft", "known_error": "In our tests its isomer shifts missed 27 measured ones by 0.12 mm/s on average, and its splittings were typically a quarter off, and too large for tin(II)."}, "notes": ["The parameters are for atoms at rest. Velocities are for the γ ray of 23.87 keV. The splitting has the sign of eQVzz, for the excited level's tabulated quadrupole moment Q of −132 mb (Stone, IAEA, INDC(NDS)-0833, 2021).", "The isomer shift is against CaSnO₃ or SnO₂, from the density at the nucleus by a straight line that is fitted to the measured shifts of 27 sites. How well it ranks similar crystals hasn't been tested.", "Spin–orbit coupling is left out, which can move the gradients at and beside Pa and Sn. In our tests it moved some heavy elements' by next to nothing, and Bi's in Bi₂Se₃ by over half.", "The remaining notes are on the crystal's structure and ground state.", "Few compounds of Pa have been made, so a missing competing phase is likelier than usual.", "Where empty 5f levels set the gap, that in r²SCAN can be far narrower than a hybrid functional's, and we haven't tested it against measurement."], "values": {"sites": {"Sn": {"isomer_shift_mm_per_s": 2.16, "quadrupole_splitting_mm_per_s": 2.05, "Vzz_1e21_V_per_m2": -24.7, "asymmetry": 0, "Vzz_axis": "along c"}}}, "structure": {"cell": {"a": 6.061, "c": 7.185}, "sites": [["K", "1a", 0, 0, 0], ["K", "2d", "1/3", "2/3", 0.3545], ["Pa", "1b", 0, 0, 0.5], ["Sn", "2d", "1/3", "2/3", 0.8302], ["O", "6i", 0.1681, 0.8319, 0.6773]], "relaxed_in": "r²SCAN", "starting_structure": "a calculated one from the Alexandria database"}, "ground_state": {"method": "r²SCAN", "program": "dft", "energy_above_hull_meV_per_atom": 0, "magnetic_order": "none"}, "notes_on_the_results": {"notes": ["By Löwdin's projections, Sn's valence shell holds 1.46 s and 1.77 p electrons, of which the p orbital along the axis of Vzz holds 0.85 electrons, and the two across it 0.46 each on average. These counts move charge from anions to cations, so they compare only between sites with like neighbours, and to about 0.03 electron. In our tests such counts followed large changes of a gradient, but not always those of about 10%. In a few test crystals an s electron was worth about +3.6 mm/s of shift, and a p electron −0.4."]}, "run_times": {"this_property": ["r²SCAN single point with electric field gradients (12 atoms, 180 k-points): 11 s on 4 vCPUs (AMD EPYC).", "r²SCAN single point (12 atoms, 180 k-points): 11 s on 4 vCPUs (AMD EPYC).", "Together these used 88 vCPU-seconds."]}}